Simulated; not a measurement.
{"formula": "Ca2MgPd3", "space_group": "R-3m", "property": "relaxed structure and formation energy", "method": {"name": "r²SCAN", "program": "dft", "known_error": "On alloys and other crystals with few anions or none in our tests, it missed measured formation enthalpies by 0.05 eV per atom and volumes by 1.5% on average. Its competing phases and elements may have used any of our builds. Put on one zero, their energies agreed within 0.13 meV per atom in nine of ten, but about one magnetic run in fifty ended in another state."}, "notes": ["A learned potential took the relaxation's first steps, and DFT finished it. No distortion of lower symmetry was looked for, except any that an order of spins or orbitals brings, so the crystal may be unstable against one.", "The hull is built from a list of measured and predicted phases of these elements, in the same method. Most of those were relaxed by a learned potential and then loosely by DFT, which in a few left the potential's cell as it was.", "In our tests the cohesive energies of 22 transition metals missed by 0.4 eV per atom on average, and a compound carries its elements' errors in proportion.", "The states at the Fermi level are averaged over about 0.1 eV.", "The formation energy is relative to fcc Ca, hcp Mg and fcc Pd (ferromagnetic in r²SCAN, unlike the real metal; the moments lower that metal by about 10 meV per Pd atom).", "Our list of phases has no other structure of this formula, so none was compared."], "structure": {"cell": {"a": 5.721, "c": 12.486}, "sites": [["Ca", "6c", 0, 0, 0.3728], ["Mg", "3a", 0, 0, 0], ["Pd", "9d", 0.5, 0, 0.5]], "relaxed_in": "r²SCAN", "before_relaxation": {"source": "a calculated one from the Alexandria database", "space_group": "R-3m", "cell": {"a": 5.757, "c": 12.611}, "sites": [["Ca", "6c", 0, 0, 0.3732], ["Mg", "3a", 0, 0, 0], ["Pd", "9d", 0.5, 0, 0.5]]}}, "values": {"formation_energy_eV_per_atom": -0.687, "energy_above_hull_meV_per_atom": 0, "cohesive_energy_eV_per_atom": 3.72, "band_gap_eV": 0.0, "states_at_fermi_level_per_eV_per_atom": 0.32, "unenhanced_sommerfeld_coefficient_mJ_per_K2_per_mol_of_atoms": 0.74, "density_g_per_cm3": 5.96, "volume_Å3_per_atom": 19.66, "magnetic_order": "none", "dimensions_of_bonding": 3, "is_polar": false, "nearest_neighbours_Å": {"Mg–Pd": 2.66, "Ca–Pd": 3.06}, "neighbours": {"Ca": "9 Pd (3 at 3.06 and 6 at 3.27 Å), 4 Ca (1 at 3.18 and 3 at 3.45 Å) and 3 Mg at 3.34 Å", "Mg": "6 Pd at 2.66 Å and 6 Ca at 3.34 Å [icosahedron]", "Pd": "2 Mg at 2.66 Å, 4 Pd at 2.86 Å and 6 Ca (2 at 3.06 and 4 at 3.27 Å) [icosahedron]"}, "lowest_mixture_of_other_formulas": [{"formula": "Ca3MgPd3", "space_group": "Cmcm", "share_of_atoms": 0.583, "formation_energy_eV_per_atom": -0.665, "structure_is_from": "Alexandria"}, {"formula": "CaPd2", "space_group": "Fd-3m", "share_of_atoms": 0.25, "formation_energy_eV_per_atom": -0.716, "structure_is_from": "the Materials Project"}, {"formula": "MgPd", "space_group": "Pm-3m", "share_of_atoms": 0.167, "formation_energy_eV_per_atom": -0.717, "structure_is_from": "the Materials Project"}], "energy_above_that_mixture_meV_per_atom": 0}, "notes_on_the_results": {"notes": ["The relaxed crystal is itself among the listed phases, one from Alexandria.", "No lower state came from starting with parallel spins."]}, "run_times": {"relaxation_and_ground_state": ["The learned potential PET-MAD, first guess at the structure, which DFT may not use (6 atoms): 9 s on 4 vCPUs (AMD EPYC).", "r²SCAN single point, 4 runs (6 atoms): from 7 s (784 k-points) to 11 s (7×7×7 k-mesh, spin-polarised, light settings) on 4 vCPUs (Intel Xeon), summing to 35 s.", "r²SCAN single point (6 atoms, 7×7×7 k-mesh, spin-polarised, light settings): 6 s on 16 vCPUs (AMD EPYC).", "r²SCAN relaxation (6 atoms, 7×7×7 k-mesh, 5 steps): 7 s on 4 vCPUs (Intel Xeon 6975P-C).", "r²SCAN single point with band energies (6 atoms, 500 k-points, bands at 247 k-points): 20 s on 4 vCPUs (Intel Xeon 6975P-C).", "Together these used 6.3 vCPU-minutes."]}}